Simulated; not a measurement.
{"formula": "RbLiDy2O4", "space_group": "Cmcm", "property": "refractive index and optical absorption", "method": {"name": "r²SCAN by independent particles, moved to HSE06's gap, without excitons, local fields, phonons or spin–orbit coupling", "program": "our DFT code", "known_error": "We have no test with 4f electrons held in the core, and in our tests on 54 other crystals with direct gaps over 1.2 eV, it missed the refractive index measured below the gap by 3% on average."}, "notes": ["The 4f electrons of Dy are held in the core, so every transition from or to them is missing, and the real crystal can absorb light below these onsets.", "Coordinates of k are in the reciprocal axes of the conventional cell.", "The remaining notes are on the crystal's structure and ground state.", "Dy is calculated as trivalent, with its 4f electrons held in the core, so their moment and levels are left out. Its PAW file is pslibrary's, regenerated with an added f projector that was set by agreement with VASP.", "The gap in r²SCAN is usually too narrow, but the 4f levels that are left out, above all Pr's and Tb's, can really lie inside a wide gap, and make the real one narrower still."], "values": {"refractive_index_at_long_wavelengths": 1.85, "electronic_permittivity": 3.41, "refractive_index_at_589_nm": 1.87, "refractive_index_at_589_nm_by_polarisation": {"along a": 1.89, "along b": 1.86, "along c": 1.87}, "birefringence_at_long_wavelengths": 0.032, "birefringence_at_589_nm": 0.036, "abbe_number": 43, "onset_of_direct_absorption_at_1_per_μm_eV": 5.58, "onset_above_band_gap_eV": 0.49, "onset_of_direct_absorption_at_10_per_μm_eV": 6.0, "direct_absorption_at_589_nm_per_μm": 0, "efficiency_of_an_ideal_solar_cell_0.5_μm_thick_by_direct_absorption_percent": 0.0}, "structure": {"cell": {"a": 3.45, "b": 11.622, "c": 11.594}, "sites": [["Rb", "4c", 0, 0.0997, 0.25], ["Li", "4c", 0, 0.8186, 0.25], ["Dy", "8f", 0, 0.3655, 0.0584], ["O", "4a", 0, 0, 0], ["O", "4c", 0, 0.3981, 0.25], ["O", "8f", 0, 0.2503, 0.5997]], "relaxed_in": "r²SCAN", "starting_structure": "a calculated one from the Alexandria database"}, "ground_state": {"method": "r²SCAN", "program": "our DFT code", "energy_above_hull_meV_per_atom": 0, "magnetic_order_without_4f_moments": "none"}, "notes_on_the_results": {"notes": ["Every transition is moved up by 1.00 eV, which makes the least direct gap 5.11 eV, as in HSE06. The band gap in HSE06 is 5.08 eV, and without phonons nothing is absorbed between the two.", "The transition across r²SCAN's least direct gap, at the zone-boundary point k = (0, 1, 0), is forbidden or nearly so: its Kane energy 2|p|²/m is under 0.01 eV. The first transition at that point whose mean Kane energy is 1 eV or more lies 0.60 eV higher.", "Direct absorption that is under 1 per μm, but can still matter in a thick piece, begins at the least direct gap of 5.11 eV.", "Some polarisation reaches 1 per μm at 5.51 eV, and at 5.66 eV all of them do, a spread of 0.15 eV. By axis, it is first reached at 5.56 eV along a, 5.51 eV along b and 5.66 eV along c.", "Up to 12 eV, the mean ε₂, smoothed by 0.1 eV, has peaks of 4.0 at 9.6 eV and 4.4 at 11.7 eV.", "The onsets share the error of HSE06's gap. In our tests on crystals other than halides to which it gave 4 to 6 eV, HSE06 missed 14 measured band gaps by 0.4 eV on average, nearly always too narrow, and 28 edges of absorption by as much, either way."]}, "run_times": {"this_property": ["Our DFT code, HSE06 single point with band energies (16 atoms, 24 k-points, bands at 4 k-points): 42 s on 16 vCPUs (AMD EPYC).", "Our DFT code, r²SCAN single point with independent-particle optics (16 atoms, 80 k-points, 40-point k-mesh for the optics, 128 bands, k·p interpolation between the k-points): 1.7 min on 4 vCPUs (Intel Xeon).", "Our DFT code, r²SCAN single point with independent-particle optics (16 atoms, 80 k-points, 1 k-point for the optics, 49 empty bands): 34 s on 4 vCPUs (Intel Xeon).", "Together these used 20 vCPU-minutes."]}}